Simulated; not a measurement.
{"formula": "SrMnN2", "space_group": "P2_1/c", "property": "relaxed structure and formation energy", "method": {"name": "r²SCAN", "program": "dft", "known_error": "On compounds other than oxides and halides in our tests, it missed measured formation enthalpies by 0.06 eV per atom and volumes by 1.6% on average. Its competing phases and elements may have used one too. Put on one zero, their energies agreed within 0.13 meV per atom in nine of ten, but about one magnetic run in fifty ended in another state."}, "notes": ["DFT took every step of the relaxation. No distortion of lower symmetry was looked for, except any that an order of spins or orbitals brings, so the crystal may be unstable against one.", "The hull is built from a list of measured and predicted phases of these elements, in the same method. Most of those were relaxed by a learned potential and then loosely by DFT, which in a few left the potential's cell as it was.", "In our tests the cohesive energies of 22 transition metals missed by 0.4 eV per atom on average, and a compound carries its elements' errors in proportion.", "A label such as N1 counts that element's sites, in the structure's order.", "The formation energy is relative to fcc Sr (ferromagnetic in r²SCAN, unlike the real metal; the moments lower that metal by about 8 meV per Sr atom), antiferromagnetic δ-Mn (lower in r²SCAN than its usual form) and N₂ molecules.", "Our list of phases has no other structure of this formula, so none was compared.", "r²SCAN can choose the wrong magnetic order, or give one to a crystal that really has none."], "caution": "Some of these results are doubtful; see the notes after them.", "values": {"formation_energy_eV_per_atom": -0.808, "energy_above_hull_meV_per_atom": 31, "cohesive_energy_eV_per_atom": 4.46, "band_gap_eV": 0.21, "gap_is_direct": false, "least_direct_gap_eV": 0.47, "density_g_per_cm3": 4.91, "volume_Å3_per_atom": 14.43, "magnetic_order": "antiferromagnetic", "kind_of_order_is_decided_in_this_method": true, "net_moment_μB_per_formula_unit": 0.0, "dimensions_of_bonding": 3, "is_polar": false, "nearest_neighbours_Å": {"Mn–N": 1.78, "Sr–N": 2.57}, "neighbours": {"Sr": "8 N at 2.57 to 3.19 Å and 1 Mn at 3.07 Å [1 more N at 3.56 Å]", "Mn": "4 N at 1.78 to 1.87 Å and 1 Mn at 2.49 Å [MnN₄, with angles of 96 to 121°]", "N1": "2 Mn at 1.83 and 1.87 Å (84° apart) and 4 Sr at 2.57 to 3.08 Å", "N2": "2 Mn at 1.78 and 1.84 Å (125° apart) and 4 Sr at 2.57 to 3.19 Å"}, "shortest_distances_of_other_pairs_Å": {"Sr–Sr": 3.42}, "lowest_mixture_of_other_formulas": [{"formula": "Sr2MnN3", "space_group": "P-1", "share_of_atoms": 0.75, "formation_energy_eV_per_atom": -0.923, "structure_is_by_analogy": true}, {"formula": "MnN", "space_group": "Fm-3m", "share_of_atoms": 0.25, "formation_energy_eV_per_atom": -0.587, "structure_is_from": "the Materials Project"}], "energy_above_that_mixture_meV_per_atom": 31}, "structure": {"cell": {"a": 6.028, "b": 7.492, "c": 5.522, "beta": 112.24}, "sites": [["Sr", "4e", 0.1597, 0.081, 0.3262], ["Mn", "4e", 0.3835, 0.6407, 0.4317], ["N", "4e", 0.2875, 0.0915, 0.9218], ["N", "4e", 0.2475, 0.712, 0.0885]], "relaxed_in": "r²SCAN", "before_relaxation": {"source": "a calculated one from the Materials Project", "space_group": "P2_1/c", "cell": {"a": 5.926, "b": 7.725, "c": 5.555, "beta": 113.37}, "sites": [["Sr", "4e", 0.1657, 0.0884, 0.3313], ["Mn", "4e", 0.4008, 0.6378, 0.4194], ["N", "4e", 0.2659, 0.08, 0.9152], ["N", "4e", 0.3031, 0.6969, 0.0783]]}}, "notes_on_the_results": {"notes": ["Through its 8 N, Sr shares faces with 6 Sr and 1 Mn, edges with 3 Mn, and corners with 4 Sr and 7 Mn. Through its 4 N, Mn shares a face with 1 Sr, edges with 3 Sr and 1 Mn, and corners with 7 Sr and 2 Mn (Mn–N–Mn 125°).", "The band gap is indirect, from a point near k = (0.44, 0.5, −0.4) to a point near k = (0.34, 0, −0.01). The least direct gap lies at a point near k = (0.48, 0.39, −0.4). Here k is in the reciprocal axes of the conventional cell.", "Calculated moments can open a gap as narrow as this crystal's in one that is really a metal, as r²SCAN's do in TaSe₂, though a real gap may also be wider."]}, "run_times": {"relaxation_and_ground_state": ["The learned potential PET-OMat, first guess at the structure, which DFT may not use (16 atoms): 11 s on 4 vCPUs (AMD EPYC).", "r²SCAN single point, 3 runs (16 atoms, spin-polarised): from 16 s (40 k-points) to 20 s (48 k-points) on 4 vCPUs (AMD EPYC), summing to 54 s.", "r²SCAN single point, 50 runs: from 8 s (16 atoms, 192 k-points, light settings) to 71 s (16 atoms, 400 k-points, spin-polarised) on 16 vCPUs (AMD EPYC), summing to 20 min.", "r²SCAN relaxation, 20 runs: from 14 s (16 atoms, 72 k-points, spin-polarised, 4 steps) to 1.8 min (16 atoms, 180 k-points, spin-polarised, 8 steps) on 16 vCPUs (AMD EPYC), summing to 15 min.", "r²SCAN single point with band energies, 2 runs (16 atoms, 384 k-points, spin-polarised): 53 s (bands at 47 k-points) and 73 s (bands at 198 k-points) on 16 vCPUs (AMD EPYC).", "Together these used 9.9 vCPU-hours."]}}